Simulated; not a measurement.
{"material": "anatase TiO₂ with 1 Ta for Ti and 1 N for O in 16 formula units, in the lowest arrangement found, stress-free", "wanted": "its permittivity, soft modes and gap, as a capacitor's dielectric", "series": ["anatase TiO₂ with 1 M for Ti and 1 N for O in 16 formula units, in the lowest arrangement found, stress-free: M changes", "anatase TiO₂ with n times 1 Ta for Ti and 1 N for O, in the lowest arrangement found, stress-free: the share changes"], "method": "Plane-wave PAW DFT in VASP 6.6.1 (a patched build, r10), at 0 K and without spin, in a neutral periodic cell, Ti₁₅TaO₃₁N. It has a cutoff of 600 eV, mostly the GW potentials, a correction for Pulay stress, and 4 k-points, moved a quarter of a step off Γ. The learned potential PET-MAD relaxed all 9 distinct arrangements of the added and missing atoms. It then searched for distortions from 196 shaken starts, and PBEsol relaxed its lowest 6 minima and went on from the lowest. The arrangements had two searches, of which the second and longer favoured symmetric ones, and replaced the first only if PBEsol put it 3 meV per formula unit lower. Each functional relaxed the atoms and the lattice itself, and went on downhill wherever a vibration at Γ was unstable, alone or with a strain, whose stiffness was taken from the learned potential. So only distortions with this cell's period were tried. Force constants are by central differences: along all 141 directions in PBEsol, and along the soft and polar ones (25 in r²SCAN+rVV10 and 27 in the LDA) in the others, with PBEsol's between the rest. Optical permittivities and Born charges are by perturbation theory, which VASP doesn't have for meta-GGAs. So each permittivity that is labelled r²SCAN+rVV10 has that functional's structure and forces, but PBEsol's optical part and Born charges on that structure. For fields of 1 MV/cm, the atoms are relaxed at fixed strain under the field's forces on their zero-field Born charges, with the symmetry that the field leaves. Gaps are on a finer mesh through Γ. A hybrid's is for the r²SCAN+rVV10 structure, as PBEsol's gap there plus the hybrid's change from it on a coarse mesh. The dielectric-dependent hybrid is PBE0 with its share of exact exchange set to 1 over PBEsol's mean optical permittivity there.", "definitions": "Permittivities are relative and at fixed strain, for one domain with classical ions at 0 K, and have no part from moving walls, hopping defects or carriers. a, b and c are the conventional axes of the ideal anatase structure, as this cell deforms them. Where it shears them, values along a, b and c are along the three perpendicular directions that lie nearest to them. A mean is a third of the trace. A numerical range is for every force constant being 0.1 eV/Å² stiffer or softer, and a permittivity is given as over a value where a direction that carries a dipole is too flat to resolve. The permittivity between two fields is the change in electric displacement over the change in field, each applied to the relaxed cell. An axis's soft mode is the lowest transverse vibration that gives at least a tenth of the ions' permittivity along it, or else the one that gives most. Where several give about a tenth, a slight change in the forces can change which that is. A negative frequency is an imaginary one. A polar distortion is one that allows a polarisation which the ions on their ideal sites wouldn't, and may be only a dopant's off-centring. Shifts are from the nearest ideal sites, less the anions' mean shift. Their polarisation has no part from the electrons, and includes that of the atoms that move around a dopant or vacancy, which isn't ferroelectricity. Space groups hold within 0.012 Å, and coordinations are Hoppe's effective ones. A cell's framework is the bonds of the cations on Ti's sites, up to 1.3 times each one's mean length. The cell counts as its phase while it keeps most of the ideal framework's bonds, gains few others, and keeps roughly its shape, so it may be tilted, distorted, or rebuilt around a dopant.", "known_errors": ["Against measurements, where the first method is judged by marks that were set beforehand. In these checks alone, a cell with any polar distortion counts as having a 1/ε of 0, since none of the measured crystals is ferroelectric.", "1/ε of rutile, anatase, SnO₂ and GeO₂ at room temperature, in r²SCAN+rVV10, PBEsol and the LDA: 7 values are off by a mean 27%, 31% and 21%, or with signs −23%, −31% and −19% (mark 20%). That misses.", "1/ε of rutile, titanates and BaZrO₃ under 50 K, in r²SCAN+rVV10, PBEsol and the LDA: 6 values are off by a mean 32%, 49% and 31%, or with signs −27%, −49% and −2.7% (mark 20%). That misses.", "1/ε between undoped oxides or their axes, in r²SCAN+rVV10, PBEsol and the LDA: 20 changes are off by 23%, 24% and 26% of their mean size (mark 50%); the sign is right in 20, 20 and 20 of 20 (mark 80%). That passes. Scored again afterwards, with each polar cell's own permittivity: 20 changes are off by 24%, 26% and 26% of their mean size; the sign is right in 20, 19 and 20 of 20.", "1/ε with doping or alloying, in rutile, perovskites and MgO, where Al in rutile has only a sign, in r²SCAN+rVV10, PBEsol and the LDA: 7 changes are off by 132%, 122% and 136% of their mean size (mark 50%); the sign is right in 8, 5 and 7 of 10 (mark 80%). That misses. Scored again afterwards, with each polar cell's own permittivity: 7 changes are off by 62%, 72% and 63% of their mean size; the sign is right in 8, 6 and 7 of 10.", "SrTiO₃'s permittivity between ±1 MV/cm at room temperature, from a fit that is probably extrapolated, and which of two directions in rutile a field lowers more, in r²SCAN+rVV10, PBEsol and the LDA: 1 value is off by 39%, 54% and 17%, or with signs 39%, 54% and 17% (mark 30%); the sign is right in 1, 1 and 1 of 1 (mark 100%). That misses.", "Undoped oxides' soft modes at room temperature, in r²SCAN+rVV10, PBEsol and the LDA: 11 values are off by a mean 17%, 27% and 15%, or with signs −14%, −27% and −9% (mark 15%). That misses.", "Undoped oxides' lattice constants at room temperature, in r²SCAN+rVV10, PBEsol and the LDA: 12 values are off by a mean 0.2%, 0.3% and 1.2%, or with signs −0.2%, −0.3% and −1.2% (mark 0.5%). That passes.", "Undoped oxides' optical permittivity, which for the first method is PBEsol's on its structure, in r²SCAN+rVV10, PBEsol and the LDA: 7 values are off by a mean 15%, 16% and 15%, or with signs 15%, 16% and 15% (mark 10%). That misses.", "Undoped oxides' gaps, mostly optical ones, in HSE06, the dielectric-dependent hybrid, r²SCAN+rVV10, PBEsol and the LDA: 18 values are off by a mean 8%, 6%, 29%, 42% and 40%, or with signs −2.6%, 3.0%, −29%, −42% and −40% (mark 10%); 11 changes are off by 38%, 20%, 38%, 48% and 43% of their mean size (mark 50%); the sign is right in 10, 11, 10, 9 and 10 of 11 (mark 80%). That passes.", "A ferroelectric cell's permittivity is that of one frozen domain. So a dopant or strain that makes it more polar can lower it here, and yet raise it at room temperature, by bringing the Curie point nearer. No such permittivity has a check against measurements.", "A finer k-mesh moved a soft mode's force constant by up to 0.1 eV/Å² in rutile, anatase and SrTiO₃, which is about 3% of a permittivity of 100, and 30% of one of 1,000. Equivalent axes can differ by as much. Four cases were repeated whole on finer meshes, which moved their gaps by under 1%.", "In the first 63 repeats in Quantum ESPRESSO, with other potentials, PBEsol's 1/ε differed by a median 3%. Soft crystals differed more: KTaO₃'s permittivity was about 330 here and 2,500 there, and BaO's 109 and 75.", "A doped cell is one arrangement, and not an average over them. So the arrangement, and the cell's shape, can decide the sign of a change, and of a trend with the share.", "The learned potential slightly favours polar forms. Of the first 135 cells that were searched again from another seed, two ended lower, by 1 and 4 meV per formula unit. "], "static_permittivity_along_a_b_c": {"r²SCAN+rVV10": [55.5, 60.8, 27.2], "PBEsol": [61.3, 67.7, 28.9], "LDA": [51.2, 55.9, 26.9]}, "mean_static_permittivity": {"r²SCAN+rVV10": 47.8, "PBEsol": 52.6, "LDA": 44.7}, "optical_permittivity_along_a_b_c": {"PBEsol on the r²SCAN+rVV10 structure": [6.8, 7.07, 6.32], "PBEsol": [6.79, 7.05, 6.32], "LDA": [6.83, 7.11, 6.33]}, "along b (the most polarisable axis in PBEsol)": {"static_permittivity's_numerical_range": {"r²SCAN+rVV10": [59.9, 61.7], "PBEsol": [66.5, 68.9], "LDA": [55.2, 56.7]}, "permittivity_between_fields_of_±1_MV_per_cm": {"r²SCAN+rVV10": 60.4, "PBEsol": 66.8, "LDA": 55.5}, "polarisation_gained_in_each_field_uC_per_cm2": {"r²SCAN+rVV10": [5.25, 5.27], "PBEsol": [5.8, 5.85], "LDA": [4.82, 4.84]}, "energy_stored_in_each_field_J_per_cm3": {"r²SCAN+rVV10": [2.61, 2.62], "PBEsol": [2.88, 2.9], "LDA": [2.4, 2.4]}}, "soft_mode_along_a_b_c_per_cm": {"r²SCAN+rVV10": [244, 226, 335], "PBEsol": [230, 217, 309], "LDA": [242, 237, 339]}, "its_share_of_the_ions'_permittivity": {"r²SCAN+rVV10": [0.7, 0.1, 0.66], "PBEsol": [0.68, 0.29, 0.13], "LDA": [0.63, 0.6, 0.52]}, "the_cell's_lowest_and_highest_optical_vibration_per_cm": {"PBEsol": [63, 929]}, "gap_eV": {"r²SCAN+rVV10": 2.12, "PBEsol": 1.77, "LDA": 1.73, "HSE06": 3.1, "dielectric-dependent hybrid": 2.99}, "dielectric-dependent_hybrid's_share_of_exact_exchange": 0.149, "space_group": {"r²SCAN+rVV10": "Pm, whose arrangement is itself polar", "PBEsol": "Pm, whose arrangement is itself polar", "LDA": "Pm, whose arrangement is itself polar"}, "a_b_c_A": {"r²SCAN+rVV10": [3.776, 3.797, 9.568], "PBEsol": [3.771, 3.793, 9.59], "LDA": [3.744, 3.765, 9.502]}, "angles_deg": {"r²SCAN+rVV10": [90.0, 90.0, 90.0], "PBEsol": [90.0, 90.0, 90.0], "LDA": [90.0, 90.0, 90.0]}, "volume_per_formula_unit_A3": {"r²SCAN+rVV10": 34.29, "PBEsol": 34.29, "LDA": 33.48}, "mean_polar_shift_of_Ti_along_a_b_c_A": {"r²SCAN+rVV10": [0.0, -0.001, -0.013], "PBEsol": [0.0, -0.001, -0.013], "LDA": [0.0, -0.001, -0.012]}, "polarisation_of_the_ions'_shifts_by_formal_charges_uC_per_cm2": {"r²SCAN+rVV10": 2.1, "PBEsol": 2.1, "LDA": 2.0}, "what_explains_them_in_r²SCAN+rVV10": {"by_element": {"Ti": {"mean_bond_A": 1.948, "shortest_bond_A": 1.889, "coordination": 5.9, "largest_shift_A": 0.08, "mean_PBEsol_born_charge_along_a_b_c_e": [6.49, 6.53, 5.72]}, "Ta": {"mean_bond_A": 1.981, "shortest_bond_A": 1.932, "coordination": 5.9, "largest_shift_A": 0.04, "mean_PBEsol_born_charge_along_a_b_c_e": [7.06, 8.39, 6.34]}, "O": {"largest_shift_A": 0.06, "mean_PBEsol_born_charge_along_a_b_c_e": [-3.33, -3.21, -2.86]}, "N": {"largest_shift_A": 0.03, "mean_PBEsol_born_charge_along_a_b_c_e": [-1.14, -6.75, -3.45]}}, "framework's_bonds": {"ideal": 96, "lost": 0, "new": 0}, "valence_edge": {"over_the_mean_potential_at_the_oxygen_cores_eV": 122.74, "elements'_shares": {"O": 0.56, "N": 0.34, "Ti": 0.07}}, "conduction_edge": {"over_the_mean_potential_at_the_oxygen_cores_eV": 124.86, "elements'_shares": {"Ti": 0.96}}}, "changes": {"from": "anatase TiO₂, stress-free", "1000 over the mean static permittivity": {"r²SCAN+rVV10": -0.1, "PBEsol": -0.3, "LDA": 0.0, "methods_agree_on_the_sign": "too close to tell"}, "the permittivity between fields of ±1 MV/cm along the most polarisable axis": {"r²SCAN+rVV10": 3.1, "PBEsol": 4.2, "LDA": 2.4, "methods_agree_on_the_sign": "yes"}, "the gap, in eV": {"r²SCAN+rVV10": -0.43, "PBEsol": -0.37, "LDA": -0.38, "HSE06": -0.59, "dielectric-dependent hybrid": -0.51, "methods_agree_on_the_sign": "yes"}}, "r²SCAN+rVV10_structure": {"cell_A": [[7.552, 0.0, 0.0], [0.0, 7.593, -0.001], [0.0, -0.001, 9.568]], "fractional_positions": {"Ti": "0.0021 0.0018 0.9988; 0.2500 0.2462 0.5004; 0.0001 0.2496 0.2503; 0.2500 0.0054 0.7457; 0.9989 0.4971 0.0006; 0.9963 0.7505 0.2421; 0.2500 0.4968 0.7544; 0.4979 0.0018 0.9988; 0.7500 0.2499 0.4998; 0.4999 0.2496 0.2503; 0.7500 0.0009 0.7510; 0.5011 0.4971 0.0006; 0.7500 0.7501 0.5017; 0.5037 0.7505 0.2421; 0.7500 0.4992 0.7494", "Ta": "0.2500 0.7546 0.5015", "O": "0.0009 0.0001 0.2078; 0.2500 0.2529 0.7142; 0.9987 0.2546 0.4565; 0.2500 0.9993 0.9626; 0.9995 0.2498 0.0418; 0.2500 0.2519 0.2917; 0.9996 0.0005 0.7935; 0.9976 0.4994 0.2067; 0.2500 0.7479 0.7130; 0.9971 0.7449 0.4552; 0.2500 0.4999 0.9608; 0.2500 0.4986 0.5485; 0.9976 0.7497 0.0413; 0.2500 0.7477 0.2891; 0.9989 0.5002 0.7936; 0.4991 0.0001 0.2078; 0.7500 0.2498 0.7072; 0.5013 0.2546 0.4565; 0.7500 0.0004 0.9574; 0.7500 0.9995 0.5417; 0.5005 0.2498 0.0418; 0.7500 0.2477 0.2915; 0.5004 0.0005 0.7935; 0.5024 0.4994 0.2067; 0.7500 0.7503 0.7067; 0.5029 0.7449 0.4552; 0.7500 0.4988 0.9583; 0.7500 0.5003 0.5432; 0.5024 0.7497 0.0413; 0.7500 0.7520 0.2900; 0.5011 0.5002 0.7936", "N": "0.2500 0.0034 0.5435"}}, "run_times": ["a search with the learned potential PET-MAD (48 atoms): 257 s on 16 vCPUs (AMD EPYC).", "a search with the learned potential PET-MAD (48 atoms): 301 s on 32 vCPUs (AMD EPYC).", "PBEsol relaxation in VASP, 7 runs (48 atoms): 202 to 426 s each on 32 vCPUs (AMD EPYC).", "PBEsol forces on displaced atoms in VASP, 7 runs (48 atoms): 1,975 to 3,185 s each on 32 vCPUs (AMD EPYC, Intel Xeon).", "r²SCAN+rVV10 relaxation in VASP, 2 runs (48 atoms): 643 to 1,423 s each on 32 vCPUs (AMD EPYC).", "PBEsol permittivity and Born charges by perturbation theory in VASP, 2 runs (48 atoms): 2,021 to 2,140 s each on 32 vCPUs (AMD EPYC, Intel Xeon).", "r²SCAN+rVV10 forces on displaced atoms in VASP, 5 runs (48 atoms): 1,439 to 1,715 s each on 32 vCPUs (AMD EPYC, Intel Xeon).", "r²SCAN+rVV10 relaxation under constant forces in VASP, 2 runs (48 atoms): 983 to 1,037 s each on 32 vCPUs (AMD EPYC, Intel Xeon).", "r²SCAN+rVV10 levels on a fine mesh in VASP (48 atoms): 1,192 s on 32 vCPUs (AMD EPYC).", "PBEsol relaxation under constant forces in VASP, 2 runs (48 atoms): 349 to 397 s each on 32 vCPUs (AMD EPYC).", "PBEsol levels on a fine mesh in VASP, 2 runs (48 atoms): 901 to 1,150 s each on 32 vCPUs (AMD EPYC, Intel Xeon).", "LDA relaxation in VASP (48 atoms): 570 s on 32 vCPUs (AMD EPYC).", "LDA forces on displaced atoms in VASP, 3 runs (48 atoms): 353 to 2,282 s each on 32 vCPUs (AMD EPYC).", "LDA permittivity and Born charges by perturbation theory in VASP (48 atoms): 5,791 s on 32 vCPUs (AMD EPYC).", "LDA relaxation under constant forces in VASP, 2 runs (48 atoms): 223 to 239 s each on 32 vCPUs (Intel Xeon).", "LDA levels on a fine mesh in VASP (48 atoms): 1,125 s on 32 vCPUs (Intel Xeon).", "HSE06 single point in VASP (48 atoms): 4,381 s on 32 vCPUs (AMD EPYC).", "dielectric-dependent hybrid single point in VASP (48 atoms): 2,769 s on 32 vCPUs (AMD EPYC)."]}